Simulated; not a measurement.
{"formula": "CoAlOsO6", "space_group": "P-31c", "property": "magnetic ground state among collinear orders", "method": {"name": "r²SCAN+U (U = 2.3 eV on Co)", "program": "dft", "known_error": "On oxides and halides with a U in our tests, it told rightly whether a magnet has a net moment or is an antiferromagnet in 158 of 184, missed measured ordered moments by 0.3 μB on average, and gave an order to 10 of 11 that really have none. Its competing phases and elements may have used any of our builds. Put on one zero, their energies agreed within 0.13 meV per atom in nine of ten, but about one magnetic run in fifty ended in another state."}, "notes": ["The moments are spins alone, and a site's is that within a sphere whose radius is about 0.4 of its atom's shortest bond. That holds only a third to three quarters of a 4d or 5d ion's spin.", "The values with spin–orbit coupling rest on a further run, with no atom moved and the spins started along c. All the others leave it out.", "The magnetic orders were compared without spin–orbit coupling, which is strong on Os, and can change which is lowest."], "caution": "Some of these results are doubtful; see the notes after them.", "values": {"magnetic_order": "ferrimagnetic", "kind_of_order_is_decided_in_this_method": true, "net_moment_μB_per_formula_unit": 2.0, "magnetisation_T": 0.26, "site_moments_μB": {"Co": 2.62, "Os": -0.51}, "spin_polarisation_at_fermi_level_percent": -100, "whole_band_gap_of_the_insulating_spin_eV": 1.0, "with_spin_orbit": {"sizes_of_spin_moments_μB": {"Co": 2.61, "Os": 0.47}, "net_spin_moment_μB_per_formula_unit": 2.06}, "without_it_on_the_same_k_points": {"sizes_of_spin_moments_μB": {"Co": 2.62, "Os": 0.51}, "net_spin_moment_μB_per_formula_unit": 2.0}, "list_of_orders": [{"order": "parallel spins on Co with Os opposed", "energy_meV_per_magnetic_atom": 0}, {"order": "spins opposed in all of the Co–Co pairs at 4.36 Å and none at 4.91 Å", "energy_meV_per_magnetic_atom": 36}, {"order": "parallel spins on Co with Os opposed and other moments on Os", "energy_meV_per_magnetic_atom": 41}, {"order": "spins opposed in none of the Co–Co pairs at 4.36 Å and 2/3 at 4.91 Å (0.3 μB on Os)", "energy_meV_per_magnetic_atom": 53}]}, "structure": {"cell": {"a": 4.907, "c": 8.72}, "sites": [["Co", "2b", 0, 0, 0], ["Al", "2c", "1/3", "2/3", 0.25], ["Os", "2d", "2/3", "1/3", 0.25], ["O", "12i", -0.0001, 0.3535, 0.1334]], "relaxed_in": "r²SCAN+U (U = 2.3 eV on Co)", "starting_structure": "a calculated one from the Alexandria database"}, "ground_state": {"method": "r²SCAN+U", "program": "dft", "energy_above_hull_meV_per_atom": 97}, "notes_on_the_results": {"notes": ["By their coarse meshes of k-points, the list's energies can be several meV off.", "The polarisation is averaged over about 0.1 eV, and is negative since it favours the minority spin.", "Spins are opposed in all of the Co–Os pairs at 3.57 Å and in none of the Co–Co pairs at 4.36 Å.", "This is the lowest state found from ten collinear starts. The list's distances and energies, per Co or Os atom, are from rougher runs with fewer k-points, on the structure relaxed from parallel spins. With the two compared states relaxed and with the full k-points, the best other state whose large spins aren't parallel lies 33 meV per Co or Os atom higher. The list leaves out further states, from +64 up.", "The electrons with a U may settle in several states, and this is the lowest that a search found in this cell.", "It is a half-metal, with its gap in the majority spin.", "The crystal comes out as a metal with its U, which suits insulators: a U favours moments, and an order of charges or orbitals that would open a gap can be missed.", "Spin–orbit coupling takes the ground state's density of states at the Fermi level from 0.06 to 0.15 per eV per atom."]}}